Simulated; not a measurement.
{"material": "β-Al₀.₂₅Ga₁.₇₅O₃/β-In₀.₂₅Ga₁.₇₅O₃ on β-In₀.₂₅Ga₁.₇₅O₃(010)", "family": "junctions of β-Ga₂O₃'s alloys", "design": {"substrate": "beta-In0.25Ga1.75O3", "face": "010", "first": "beta-Al0.25Ga1.75O3", "second": "beta-In0.25Ga1.75O3"}, "junction": "β-Al₀.₂₅Ga₁.₇₅O₃/β-In₀.₂₅Ga₁.₇₅O₃ on β-In₀.₂₅Ga₁.₇₅O₃(010)", "structure": "β-gallia", "substrate": "β-In₀.₂₅Ga₁.₇₅O₃", "face": "(010)", "method": {"program": "dft", "version": "0.2.0 for most permittivities and relaxations of superlattices", "settings": "PAW at 520 eV. Each layer is relaxed in r²SCAN as a strained bulk crystal. Its band edges are those of a dielectric-dependent hybrid, which is PBE0 with its share of exact exchange set once to the inverse of the layer's electronic permittivity in r²SCAN. r²SCAN adds the shifts from a finer k-mesh and from spin–orbit coupling. The potentials at the atoms of an r²SCAN superlattice line up the two layers, whose middles are held while the interfaces relax, and the barriers are the mean of its two interfaces'."}, "check_against_measurements": {"summary": "The barrier for electrons was compared with 10 measured junctions of β-(Al,Ga)₂O₃ on β-Ga₂O₃ (Bhuiyan et al., 2020, 2021 and 2023; Wakabayashi et al., 2018), each a valence offset from photoemission plus measured gaps, with up to 52% Al, which was rounded to eighths. Its mean error was 0.07 eV in a value and 0.12 eV in a change between two junctions, but nine of the ten come from one laboratory and are uncertain by 0.15 to 0.2 eV, and four are on (100), which isn't offered here since its calculated value depends by up to 0.2 eV on where the alloy's cell is cut. The barrier for holes, on which the type of alignment rests, failed its check, and the face's effect, alloys with In or more Al, other substrates and the gaps are unchecked.", "properties": {"barrier for electrons": {"bar": "met", "least_change_taken_as_resolved": "0.2 eV"}}, "failed": {"barrier for holes": "an error in a change of 0.133 eV, against a bar of 0.06 and 0.125 for predicting no change"}}, "warnings": "An alloy is one small ordered cell, the interfaces are undoped, and the atoms don't vibrate. Whether a layer could be grown, or would relax its strain, separate or take another structure, is untested.", "definitions": "The barrier for electrons is the second layer's conduction edge less the first's, and that for holes is the first's valence edge less the second's. Of the four methods, the last is the result, and the only one that the check against measurements speaks of. The substrate only sets the lattice in the plane. Strain is positive under tension, against a lattice that in an alloy is interpolated linearly between calculated ones.", "barriers_from_the_first_layer_into_the_second_eV": {"r²SCAN": {"electrons": -0.371, "holes": 0.164}, "HSE06": {"electrons": -0.369, "holes": 0.159}, "dielectric-dependent hybrid": {"electrons": -0.403, "holes": 0.104}, "that hybrid with spin–orbit coupling": {"electrons": -0.403, "holes": 0.104}}, "calculated_alignment": "staggered (type II)", "layers": [{"material": "β-Al₀.₂₅Ga₁.₇₅O₃", "is_an_ordered_model_of_an_alloy": true, "strains_along_the_cell_vectors_in_the_plane_percent": [1.31, 1.95], "principal_strains_in_the_plane_percent": [1.17, 2.32], "strain_along_the_growth_percent": -1.17, "mean_bonds_A": {"Al–O": 1.955, "Ga–O": 2.008, "Ga–O in tetrahedra": 1.854}, "electronic_permittivity_r2scan": 3.7, "share_of_exact_exchange": 0.27, "orbitals_of_the_edges_r2scan": {"valence": {"O 2p": 0.984, "Ga 4p": 0.006, "Ga 3d": 0.006}, "conduction": {"O 2s": 0.306, "O 2p": 0.026, "Al 3s": 0.04, "Ga 4s": 0.607, "Ga 4p": 0.02}}, "gap_eV": {"r²SCAN": 2.989, "HSE06": 4.122, "dielectric-dependent hybrid": 5.045, "that hybrid with spin–orbit coupling": 5.046}, "structure_before_relaxing_A": {"symbols": ["O", "O", "O", "O", "O", "O", "O", "O", "O", "O", "O", "O", "Al", "Ga", "Ga", "Ga", "Ga", "Ga", "Ga", "Ga"], "cell": [[5.861, 0.0, 0.0], [-2.865968, 12.101253, 0.0], [0.0, 0.0, 2.991827]], "positions": [[0.171825, 1.996707, 0.0], [2.803931, 2.093517, 0.0], [0.084757, 6.002222, 0.0], [2.910275, 6.099032, 0.0], [0.191102, 10.007736, 0.0], [2.823207, 10.104546, 0.0], [4.343259, 0.048405, 1.495914], [1.624086, 3.95711, 1.495914], [4.256191, 4.05392, 1.495914], [-1.261159, 8.047333, 1.495914], [1.370947, 8.144143, 1.495914], [-1.348227, 12.052848, 1.495914], [3.046217, 4.114426, 0.0], [-0.051185, 7.986827, 0.0], [1.381799, 1.9362, 1.495914], [1.613233, 10.165053, 1.495914], [4.401558, 1.089113, 0.0], [-1.406526, 11.01214, 0.0], [0.026458, 4.961514, 1.495914], [2.968574, 7.139739, 1.495914]]}, "structure_after_relaxing_A": {"symbols": ["O", "O", "O", "O", "O", "O", "O", "O", "O", "O", "O", "O", "Al", "Ga", "Ga", "Ga", "Ga", "Ga", "Ga", "Ga"], "cell": [[5.861, 0.0, 0.0], [-2.865968, 12.101253, 0.0], [0.0, 0.0, 2.987702]], "positions": [[0.181142, 2.006636, -0.0], [2.84151, 2.172142, 0.0], [0.075938, 5.980191, 0.0], [2.903141, 6.020747, 0.0], [0.178093, 9.990982, -0.0], [2.82777, 10.147213, 0.0], [4.346178, 0.060769, 1.493851], [1.650901, 3.969195, 1.493851], [4.19636, 4.103343, 1.493851], [-1.277229, 7.987521, 1.493851], [1.385032, 8.133473, 1.493851], [-1.33538, 12.086793, 1.493851], [3.021919, 4.137242, 0.0], [-0.037841, 7.935329, 0.0], [1.422681, 1.946357, 1.493851], [1.593806, 10.186266, 1.493851], [4.413453, 1.128201, 0.0], [-1.403516, 11.016204, 0.0], [0.00418, 4.910825, 1.493851], [2.962186, 7.093103, 1.493851]]}}, {"material": "β-In₀.₂₅Ga₁.₇₅O₃", "is_an_ordered_model_of_an_alloy": true, "strains_along_the_cell_vectors_in_the_plane_percent": [0.0, 0.0], "principal_strains_in_the_plane_percent": [0.0, 0.0], "strain_along_the_growth_percent": 0.03, "mean_bonds_A": {"In–O": 2.141, "Ga–O": 2.011, "Ga–O in tetrahedra": 1.848}, "electronic_permittivity_r2scan": 3.82, "share_of_exact_exchange": 0.262, "orbitals_of_the_edges_r2scan": {"valence": {"O 2p": 0.984, "Ga 3d": 0.011}, "conduction": {"O 2s": 0.308, "O 2p": 0.015, "In 5s": 0.106, "Ga 4s": 0.559, "Ga 4p": 0.011}}, "gap_eV": {"r²SCAN": 2.782, "HSE06": 3.912, "dielectric-dependent hybrid": 4.746, "that hybrid with spin–orbit coupling": 4.747}, "structure_before_relaxing_A": {"symbols": ["O", "O", "O", "O", "O", "O", "O", "O", "O", "O", "O", "O", "In", "Ga", "Ga", "Ga", "Ga", "Ga", "Ga", "Ga"], "cell": [[5.861, 0.0, 0.0], [-2.865968, 12.101253, 0.0], [0.0, 0.0, 3.086]], "positions": [[0.171825, 1.996707, 0.0], [2.803931, 2.093517, 0.0], [0.084757, 6.002222, 0.0], [2.910275, 6.099032, 0.0], [0.191102, 10.007736, 0.0], [2.823207, 10.104546, 0.0], [4.343259, 0.048405, 1.543], [1.624086, 3.95711, 1.543], [4.256191, 4.05392, 1.543], [-1.261159, 8.047333, 1.543], [1.370947, 8.144143, 1.543], [-1.348227, 12.052848, 1.543], [3.046217, 4.114426, 0.0], [-0.051185, 7.986827, 0.0], [1.381799, 1.9362, 1.543], [1.613233, 10.165053, 1.543], [4.401558, 1.089113, 0.0], [-1.406526, 11.01214, 0.0], [0.026458, 4.961514, 1.543], [2.968574, 7.139739, 1.543]]}, "structure_after_relaxing_A": {"symbols": ["O", "O", "O", "O", "O", "O", "O", "O", "O", "O", "O", "O", "In", "Ga", "Ga", "Ga", "Ga", "Ga", "Ga", "Ga"], "cell": [[5.861, 0.0, 0.0], [-2.865968, 12.101253, 0.0], [0.0, 0.0, 3.086981]], "positions": [[0.136097, 1.854593, 0.0], [2.745886, 1.959608, 0.0], [0.1395, 6.067991, 0.0], [2.956919, 6.281229, 0.0], [0.186594, 10.015025, 0.0], [2.810455, 10.108569, 0.0], [4.326819, 0.004316, 1.54349], [1.513977, 3.885846, 1.54349], [4.414574, 4.054143, 1.54349], [-1.205242, 8.082825, 1.54349], [1.381438, 8.207431, 1.54349], [-1.386282, 11.984936, 1.54349], [3.024133, 4.14363, 0.0], [-0.011925, 8.022356, 0.0], [1.319384, 1.822645, 1.54349], [1.597009, 10.188692, 1.54349], [4.357974, 1.011979, 0.0], [-1.42324, 10.978329, 0.0], [0.061855, 5.051211, 1.54349], [3.004398, 7.287177, 1.54349]]}}], "superlattice": {"thicknesses_A": {"β-Al₀.₂₅Ga₁.₇₅O₃": 10.5, "β-In₀.₂₅Ga₁.₇₅O₃": 10.8}, "atoms_held": [2, 5, 9, 12, 16, 19, 22, 25, 29, 32, 36, 39, 44, 47, 50, 53, 58, 61, 64, 67, 71, 74, 78, 81, 85, 88, 93, 96, 100, 103, 107, 110, 113, 116, 121, 124, 127, 130, 135, 138], "structure_before_relaxing_A": {"symbols": ["O", "O", "O", "O", "O", "O", "O", "O", "O", "O", "O", "O", "O", "O", "O", "O", "O", "O", "O", "O", "O", "O", "O", "O", "O", "O", "O", "O", "O", "O", "O", "O", "O", "O", "O", "O", "O", "O", "O", "O", "O", "O", "Al", "Al", "Al", "Al", "Ga", "Ga", "Ga", "Ga", "Ga", "Ga", "Ga", "Ga", "Ga", "Ga", "Ga", "Ga", "Ga", "Ga", "Ga", "Ga", "Ga", "Ga", "Ga", "Ga", "Ga", "Ga", "Ga", "Ga", "O", "O", "O", "O", "O", "O", "O", "O", "O", "O", "O", "O", "O", "O", "O", "O", "O", "O", "O", "O", "O", "O", "O", "O", "O", "O", "O", "O", "O", "O", "O", "O", "O", "O", "O", "O", "O", "O", "O", "O", "O", "O", "In", "In", "In", "Ga", "Ga", "Ga", "Ga", "Ga", "Ga", "Ga", "Ga", "Ga", "Ga", "Ga", "Ga", "Ga", "Ga", "Ga", "Ga", "Ga", "Ga", "Ga", "Ga", "Ga", "Ga", "Ga", "Ga", "Ga"], "cell": [[5.861, 0.0, 0.0], [-2.865968, 12.101253, 0.0], [0.0, 0.0, 21.26139]], "positions": [[0.181142, 2.006636, 0.0], [0.181142, 2.006636, 2.987702], [0.181142, 2.006636, 5.975404], [0.181142, 2.006636, 8.963106], [2.84151, 2.172142, 2.987702], [2.84151, 2.172142, 5.975404], [2.84151, 2.172142, 8.963106], [0.075938, 5.980191, 0.0], [0.075938, 5.980191, 2.987702], [0.075938, 5.980191, 5.975404], [0.075938, 5.980191, 8.963106], [2.903141, 6.020747, 2.987702], [2.903141, 6.020747, 5.975404], [2.903141, 6.020747, 8.963106], [0.178093, 9.990982, 0.0], [0.178093, 9.990982, 2.987702], [0.178093, 9.990982, 5.975404], [0.178093, 9.990982, 8.963106], [2.82777, 10.147213, 2.987702], [2.82777, 10.147213, 5.975404], [2.82777, 10.147213, 8.963106], [4.346178, 0.060769, 1.493851], [4.346178, 0.060769, 4.481553], [4.346178, 0.060769, 7.469255], [1.650901, 3.969195, 1.493851], [1.650901, 3.969195, 4.481553], [1.650901, 3.969195, 7.469255], [1.650901, 3.969195, 10.456957], [4.19636, 4.103343, 1.493851], [4.19636, 4.103343, 4.481553], [4.19636, 4.103343, 7.469255], [-1.277229, 7.987521, 1.493851], [-1.277229, 7.987521, 4.481553], [-1.277229, 7.987521, 7.469255], [-1.277229, 7.987521, 10.456957], [1.385032, 8.133473, 1.493851], [1.385032, 8.133473, 4.481553], [1.385032, 8.133473, 7.469255], [-1.33538, 12.086793, 1.493851], [-1.33538, 12.086793, 4.481553], [-1.33538, 12.086793, 7.469255], [-1.33538, 12.086793, 10.456957], [3.021919, 4.137242, 0.0], [3.021919, 4.137242, 2.987702], [3.021919, 4.137242, 5.975404], [3.021919, 4.137242, 8.963106], [-0.037841, 7.935329, 2.987702], [-0.037841, 7.935329, 5.975404], [-0.037841, 7.935329, 8.963106], [1.422681, 1.946357, 1.493851], [1.422681, 1.946357, 4.481553], [1.422681, 1.946357, 7.469255], [1.593806, 10.186266, 1.493851], [1.593806, 10.186266, 4.481553], [1.593806, 10.186266, 7.469255], [1.593806, 10.186266, 10.456957], [4.413453, 1.128201, 0.0], [4.413453, 1.128201, 2.987702], [4.413453, 1.128201, 5.975404], [4.413453, 1.128201, 8.963106], [-1.403516, 11.016204, 2.987702], [-1.403516, 11.016204, 5.975404], [-1.403516, 11.016204, 8.963106], [0.00418, 4.910825, 1.493851], [0.00418, 4.910825, 4.481553], [0.00418, 4.910825, 7.469255], [2.962186, 7.093103, 1.493851], [2.962186, 7.093103, 4.481553], [2.962186, 7.093103, 7.469255], [2.962186, 7.093103, 10.456957], [0.136097, 1.854593, 12.000448], [0.136097, 1.854593, 15.087429], [0.136097, 1.854593, 18.17441], [2.745886, 1.959608, 12.000448], [2.745886, 1.959608, 15.087429], [2.745886, 1.959608, 18.17441], [2.745886, 1.959608, 0.0], [0.1395, 6.067991, 12.000448], [0.1395, 6.067991, 15.087429], [0.1395, 6.067991, 18.17441], [2.956919, 6.281229, 12.000448], [2.956919, 6.281229, 15.087429], [2.956919, 6.281229, 18.17441], [2.956919, 6.281229, 0.0], [0.186594, 10.015025, 12.000448], [0.186594, 10.015025, 15.087429], [0.186594, 10.015025, 18.17441], [2.810455, 10.108569, 12.000448], [2.810455, 10.108569, 15.087429], [2.810455, 10.108569, 18.17441], [2.810455, 10.108569, 0.0], [4.326819, 0.004316, 10.456957], [4.326819, 0.004316, 13.543938], [4.326819, 0.004316, 16.630919], [4.326819, 0.004316, 19.7179], [1.513977, 3.885846, 13.543938], [1.513977, 3.885846, 16.630919], [1.513977, 3.885846, 19.7179], [4.414574, 4.054143, 10.456957], [4.414574, 4.054143, 13.543938], [4.414574, 4.054143, 16.630919], [4.414574, 4.054143, 19.7179], [-1.205242, 8.082825, 13.543938], [-1.205242, 8.082825, 16.630919], [-1.205242, 8.082825, 19.7179], [1.381438, 8.207431, 10.456957], [1.381438, 8.207431, 13.543938], [1.381438, 8.207431, 16.630919], [1.381438, 8.207431, 19.7179], [-1.386282, 11.984936, 13.543938], [-1.386282, 11.984936, 16.630919], [-1.386282, 11.984936, 19.7179], [3.024133, 4.14363, 12.000448], [3.024133, 4.14363, 15.087429], [3.024133, 4.14363, 18.17441], [-0.011925, 8.022356, 12.000448], [-0.011925, 8.022356, 15.087429], [-0.011925, 8.022356, 18.17441], [-0.011925, 8.022356, 0.0], [1.319384, 1.822645, 10.456957], [1.319384, 1.822645, 13.543938], [1.319384, 1.822645, 16.630919], [1.319384, 1.822645, 19.7179], [1.597009, 10.188692, 13.543938], [1.597009, 10.188692, 16.630919], [1.597009, 10.188692, 19.7179], [4.357974, 1.011979, 12.000448], [4.357974, 1.011979, 15.087429], [4.357974, 1.011979, 18.17441], [-1.42324, 10.978329, 12.000448], [-1.42324, 10.978329, 15.087429], [-1.42324, 10.978329, 18.17441], [-1.42324, 10.978329, 0.0], [0.061855, 5.051211, 10.456957], [0.061855, 5.051211, 13.543938], [0.061855, 5.051211, 16.630919], [0.061855, 5.051211, 19.7179], [3.004398, 7.287177, 13.543938], [3.004398, 7.287177, 16.630919], [3.004398, 7.287177, 19.7179]]}, "structure_after_relaxing_A": {"symbols": ["O", "O", "O", "O", "O", "O", "O", "O", "O", "O", "O", "O", "O", "O", "O", "O", "O", "O", "O", "O", "O", "O", "O", "O", "O", "O", "O", "O", "O", "O", "O", "O", "O", "O", "O", "O", "O", "O", "O", "O", "O", "O", "Al", "Al", "Al", "Al", "Ga", "Ga", "Ga", "Ga", "Ga", "Ga", "Ga", "Ga", "Ga", "Ga", "Ga", "Ga", "Ga", "Ga", "Ga", "Ga", "Ga", "Ga", "Ga", "Ga", "Ga", "Ga", "Ga", "Ga", "O", "O", "O", "O", "O", "O", "O", "O", "O", "O", "O", "O", "O", "O", "O", "O", "O", "O", "O", "O", "O", "O", "O", "O", "O", "O", "O", "O", "O", "O", "O", "O", "O", "O", "O", "O", "O", "O", "O", "O", "O", "O", "In", "In", "In", "Ga", "Ga", "Ga", "Ga", "Ga", "Ga", "Ga", "Ga", "Ga", "Ga", "Ga", "Ga", "Ga", "Ga", "Ga", "Ga", "Ga", "Ga", "Ga", "Ga", "Ga", "Ga", "Ga", "Ga", "Ga"], "cell": [[5.861, 0.0, 0.0], [-2.865968, 12.101253, 0.0], [0.0, 0.0, 21.26139]], "positions": [[0.181627, 1.929902, -0.032847], [0.18678, 1.990962, 2.971654], [0.181142, 2.006636, 5.975404], [0.180807, 1.937418, 8.971106], [2.842168, 2.169542, 2.97588], [2.84151, 2.172142, 5.975404], [2.833164, 2.147368, 8.96301], [0.099124, 6.031762, -0.003927], [0.076107, 5.984592, 2.985375], [0.075938, 5.980191, 5.975404], [0.101632, 6.033609, 8.944853], [2.897721, 6.027938, 2.976309], [2.903141, 6.020747, 5.975404], [2.909484, 6.047011, 8.997433], [0.175848, 9.993644, -0.025508], [0.176226, 9.988664, 2.981714], [0.178093, 9.990982, 5.975404], [0.178146, 9.996326, 8.964709], [2.82377, 10.154109, 2.978068], [2.82777, 10.147213, 5.975404], [2.820476, 10.130794, 8.981246], [4.340066, 0.051237, 1.473002], [4.346178, 0.060769, 4.481553], [4.343718, 0.05439, 7.469273], [1.645374, 3.970449, 1.482894], [1.650901, 3.969195, 4.481553], [1.650718, 3.971145, 7.463448], [1.590862, 3.928309, 10.33982], [4.193741, 4.123795, 1.511004], [4.19636, 4.103343, 4.481553], [4.198861, 4.115386, 7.440451], [-1.281378, 7.99345, 1.477676], [-1.277229, 7.987521, 4.481553], [-1.282005, 7.996924, 7.469161], [-1.245439, 8.032301, 10.478859], [1.386984, 8.144133, 1.478641], [1.385032, 8.133473, 4.481553], [1.388119, 8.141767, 7.467517], [-1.335122, 12.065596, 1.467568], [-1.33538, 12.086793, 4.481553], [-1.336777, 12.069486, 7.479601], [-1.360097, 12.032603, 10.496613], [3.017465, 4.131245, 0.03925], [3.020999, 4.138287, 2.995942], [3.021919, 4.137242, 5.975404], [3.017188, 4.129677, 8.902812], [-0.041819, 7.942261, 2.980073], [-0.037841, 7.935329, 5.975404], [-0.034197, 7.973755, 8.961274], [1.419789, 1.925087, 1.467253], [1.422681, 1.946357, 4.481553], [1.419633, 1.924005, 7.479061], [1.597276, 10.185069, 1.473431], [1.593806, 10.186266, 4.481553], [1.595797, 10.188235, 7.472521], [1.594234, 10.184047, 10.491653], [4.393783, 1.09924, -0.040932], [4.413119, 1.117293, 2.973269], [4.413453, 1.128201, 5.975404], [4.39557, 1.103253, 8.979723], [-1.403502, 11.017413, 2.978825], [-1.403516, 11.016204, 5.975404], [-1.413124, 11.000007, 8.978324], [0.002863, 4.93328, 1.478585], [0.00418, 4.910825, 4.481553], [0.005424, 4.925417, 7.474501], [2.959031, 7.092839, 1.470821], [2.962186, 7.093103, 4.481553], [2.960924, 7.094482, 7.475459], [2.979163, 7.184577, 10.462669], [0.142047, 1.915924, 12.007324], [0.136097, 1.854593, 15.087429], [0.13892, 1.904474, 18.179752], [2.761697, 1.977346, 12.010449], [2.745886, 1.959608, 15.087429], [2.758717, 1.974826, 18.170687], [2.833624, 2.149599, -0.024079], [0.101826, 6.008122, 11.980946], [0.1395, 6.067991, 15.087429], [0.099687, 6.012436, 18.208192], [2.934359, 6.254191, 12.040384], [2.956919, 6.281229, 15.087429], [2.934315, 6.253347, 18.145609], [2.906014, 6.048662, -0.056804], [0.182823, 10.002712, 11.999404], [0.186594, 10.015025, 15.087429], [0.180753, 10.000151, 18.190393], [2.814322, 10.122737, 12.01843], [2.810455, 10.108569, 15.087429], [2.808241, 10.127533, 18.171125], [2.818251, 10.13402, -0.041968], [4.336808, 0.028795, 10.478375], [4.330345, 0.005978, 13.546205], [4.326819, 0.004316, 16.630919], [4.331107, 0.027723, 19.716347], [1.528632, 3.886565, 13.528989], [1.513977, 3.885846, 16.630919], [1.587442, 3.926436, 19.845067], [4.301588, 4.080534, 10.266092], [4.409334, 4.041165, 13.525571], [4.414574, 4.054143, 16.630919], [4.29298, 4.088354, 19.920657], [-1.202855, 8.074294, 13.543607], [-1.205242, 8.082825, 16.630919], [-1.246316, 8.027245, 19.714872], [1.380999, 8.169515, 10.478456], [1.375816, 8.201243, 13.542828], [1.381438, 8.207431, 16.630919], [1.380678, 8.16813, 19.715148], [-1.383338, 11.999602, 13.552824], [-1.386282, 11.984936, 16.630919], [-1.361151, 12.031223, 19.698678], [3.047192, 4.145416, 11.947057], [3.024133, 4.14363, 15.087429], [3.045909, 4.140307, 18.225207], [-0.021806, 7.983402, 11.997062], [-0.011925, 8.022356, 15.087429], [-0.025144, 7.988093, 18.189699], [-0.037685, 7.973121, -0.020982], [1.373122, 1.880405, 10.487761], [1.328402, 1.843692, 13.553891], [1.319384, 1.822645, 16.630919], [1.368499, 1.881818, 19.707102], [1.594017, 10.183818, 13.546637], [1.597009, 10.188692, 16.630919], [1.593601, 10.180863, 19.70484], [4.381355, 1.028791, 12.017381], [4.357974, 1.011979, 15.087429], [4.376303, 1.018202, 18.16999], [-1.415696, 10.988456, 12.016211], [-1.42324, 10.978329, 15.087429], [-1.418039, 10.984955, 18.177566], [-1.413685, 11.003109, -0.037318], [0.034803, 4.973927, 10.437102], [0.064076, 5.033309, 13.548827], [0.061855, 5.051211, 16.630919], [0.031749, 4.977201, 19.758428], [3.002547, 7.287551, 13.553163], [3.004398, 7.287177, 16.630919], [2.977395, 7.177876, 19.731229]]}}, "run_times": ["r²SCAN relaxation of a strained layer in the DFT code, 2 runs (20 atoms): 53 to 73 s each on 16 vCPUs (Intel Xeon).", "r²SCAN bands and permittivity of a strained layer in the DFT code, 2 runs (20 atoms): 154 to 160 s each on 16 vCPUs (AMD EPYC, Intel Xeon).", "r²SCAN, HSE06, dielectric-dependent hybrid and spin–orbit levels of a strained layer in the DFT code, 2 runs (20 atoms): 126 to 131 s each on 16 vCPUs (AMD EPYC, Intel Xeon).", "r²SCAN relaxation of the superlattice (140 atoms): 121 s on 16 vCPUs (AMD EPYC)."]}